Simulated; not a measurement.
{"formula": "CrV16O41", "space_group": "Pmm2", "property": "Bader charges", "method": {"name": "r²SCAN+U+rVV10 (U = 1 eV on Cr and 1 eV on V), with Bader's analysis of the density", "program": "our DFT code", "known_error": "In our tests on over 100 crystals, our DFT code's and VASP's mean charges of an element differed by 0.01 e in the median, and by about 0.3 e at most, in perchlorates, where our DFT code's match a calculation with all the electrons."}, "notes": ["Sites are numbered by element in the order of the structure's list, and are given only where an element's atoms differ by 0.05 e or more.", "A Bader charge is not an oxidation state: in a salt it's usually smaller, and in an alloy it also counts how the atoms share the space.", "Our own script averages the atoms' charges, and gives any maximum of the density on a bond between two like atoms of a non-metal or metalloid to those atoms.", "The remaining notes are on the crystal's structure and ground state.", "In our tests on oxides, the gap in r²SCAN with a U missed measured ones by 0.5 eV on average, and was about as often too wide as too narrow.", "r²SCAN+U+rVV10 can choose the wrong magnetic order, or give one to a crystal that really has none."], "caution": "The crystal's structure or ground state is in some doubt; see the notes after the results.", "values": {"mean_charges_e": {"Cr": 2.08, "V": 2.3, "O": -0.95}, "charges_of_unlike_sites_e": {"V1": 2.33, "V2": 2.34, "V3": 2.33, "V4": 2.19, "V5": 2.33, "O1": -0.69, "O2": -0.97, "O3": -0.98, "O4": -1.2, "O5": -0.75, "O6": -1.11, "O7": -0.74, "O8": -1.09, "O9": -0.99, "O10": -0.98, "O11": -0.75, "O12": -0.81, "O13": -1.11, "O14": -1.12, "O15": -1.1, "O16": -0.73}, "mean_basin_volumes_Å3": {"Cr": 6.8, "V": 6.9, "O": 14.1}}, "structure": {"cell": {"a": 11.517, "b": 14.336, "c": 4.299}, "sites": [["Cr", "1a", 0, 0, -0.0038], ["V", "2e", 0.3508, 0, 0.0195], ["V", "2f", 0.3524, 0.5, 0.0152], ["V", "4i", 0.1494, 0.3769, 0.2451], ["V", "4i", 0.1581, 0.1319, 0.2745], ["V", "4i", 0.3519, 0.2522, 0.0266], ["O", "1a", 0, 0, 0.635], ["O", "1c", 0.5, 0, 0.109], ["O", "1d", 0.5, 0.5, 0.1266], ["O", "2e", 0.1588, 0, 0.1365], ["O", "2e", 0.3475, 0, 0.6525], ["O", "2f", 0.1841, 0.5, 0.1327], ["O", "2f", 0.3548, 0.5, 0.6489], ["O", "2g", 0, 0.1212, 0.1496], ["O", "2g", 0, 0.3768, 0.1428], ["O", "2h", 0.5, 0.2465, 0.1397], ["O", "4i", 0.1486, 0.3777, 0.6119], ["O", "4i", 0.1559, 0.1372, 0.6417], ["O", "4i", 0.1842, 0.255, 0.1409], ["O", "4i", 0.3189, 0.1222, 0.1336], ["O", "4i", 0.323, 0.3759, 0.1267], ["O", "4i", 0.3563, 0.2511, 0.6607]], "relaxed_in": "r²SCAN+U+rVV10 (U = 1 eV on Cr and 1 eV on V)", "starting_structure": "a calculated one from the Materials Project"}, "ground_state": {"method": "r²SCAN+U+rVV10", "program": "our DFT code", "energy_above_hull_meV_per_atom": 62, "magnetic_order": "ferromagnetic", "kind_of_order_is_decided_in_this_method": false}, "notes_on_the_results": {"notes": ["The remaining notes are on the crystal's structure and ground state.", "The magnetic order is undecided, since the lowest states are too close to rank with confidence."]}, "run_times": {"this_property": ["Our DFT code, r²SCAN+U+rVV10 single point with Bader charges (58 atoms, 56 k-points, spin-polarised): 2.2 min on 16 vCPUs (AMD EPYC)."]}}